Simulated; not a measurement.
{"material": "amorphous SiO₂/largely crystalline HfO₂ with an oxide layer of Sr", "family": "dipole layers between amorphous silica and largely crystalline hafnia", "design": {"dopant": "Sr", "codopant": null, "share": 50}, "added_cations_1e14_per_cm2": {"Sr": 7.26}, "method": "Learned potentials made this structure. NEP89 quenched the two films, and PET-MAD relaxed them, and then, with every mass set to 25 u, melted the middle of the stack at 5000 K, held it at 3200 K for 4.5 ps, cooled it to 1400 K in 9 ps and then to 100 K, and relaxed it. r²SCAN at 500 eV (PAW, Γ point, dipole correction) then relaxed it for up to 12 steps, towards 0.12 eV/Å. Atoms tagged 0 stayed where the potentials put them, and those tagged 2 moved as one body. The undoped stacks' and crystalline oxides' values were calculated beforehand in the DFT code, with the same PAW files. A threshold shift is the vacuum step of a blank, which is the same stack with a layer of HfO₂, less this stack's.", "check_against_measurements": "This method missed its check: for six elements, differences between mean shifts were 0.32 V off, where 0.25 was allowed and predicting no change gives 0.44. That supports a large change's direction, and not its size. The other quantities are unchecked. Measured with Sr alone, in other stacks: the most negative of five caps of unknown dose (Kirsch et al., Applied Physics Letters, 2008), whose shifts were 0.25 to 0.6 V in size (Sivasubramani et al., VLSI Symposium 2007).", "limits": "There is no silicon channel, gate metal or fixed charge, and the layer was put at the interface by hand. The potentials have no explicit long-range electrostatics. PET-MAD's energies favour large dipoles more than r²SCAN's do, so it probably exaggerates differences between layers. The slab's free faces can set its gap. The melt's height is fixed by an assumed volume for each oxide, which the added thickness mostly repeats.", "note": "This is one small glass. Its step scatters from glass to glass by 0.6 to 1.2 V, depending on the layer, so only the mean of many is a prediction. A state's shares are as the DFT code divides it among the atoms, and another division would give other shares.", "zero_of_the_shifts": "The blank only adds HfO₂ to HfO₂, which should shift nothing, yet its vacuum step lies 0.26 ± 0.05 V from that of the stack with no layer, for an unknown cause. So the zero of these shifts is unsure by about that much, and those from the blank were mostly more negative than the measured ones.", "threshold_shift_of_all_cells_V": {"mean": -1.185, "standard_error": 0.085, "cells": 127, "mean_from_the_stack_with_no_layer": -0.909}, "r2SCAN": {"vacuum_step_hafnia_less_silica_eV": 1.122, "slab_gap_eV": 3.112, "highest_filled_state_shares": {"O": 0.95, "Si": 0.0, "Hf": 0.05, "Sr": 0.0}, "lowest_empty_state_shares": {"O": 0.7, "Si": 0.25, "Hf": 0.0, "Sr": 0.05}, "threshold_shift_V": -2.693, "largest_force_left_eV_per_angstrom": 0.077, "dopants": {"Sr": {"effective_coordination_number": 5.77, "oxygen_bond_angstrom": 2.561, "share_of_its_oxygens_on_Si": 0.62, "share_of_its_oxygens_on_Hf": 0.5}}, "Si_O_Si_bridges": 42, "oxygens_on_one_Si": 12, "O_O_bonds": 0}, "structure_from_the_learned_potentials": {"cell_angstrom": [10.5, 10.5, 29.0], "elements": "O Si Si O O Si Si O O Si O O O O O O Si Si O O O O O Si O O O O O Si O O Si Si Si O O O O O Si O Si O O Si O Si O O O O O O Si Si Si O Si O Si O O O O O Si Si Si O O O O O O O Hf O O Hf Hf O Hf O Hf O O Hf O O O Hf O O Hf O Hf O O Hf O O O O Hf O O O Hf Hf O O O Hf O Hf O Hf O O O Hf O Hf O Hf O O O Hf O O Hf O O Hf O Hf O O O Hf O O Sr Sr O Sr O O O O Sr O Sr Sr O O Sr Sr", "tags": "0111011010010010000011001111000001011000110100110100011000110100110110001221211212112121121222211112112222122112222121112112211212111221221121221111111111111111", "positions_angstrom": [[3.617, 1.126, 7.366], [0.015, 3.008, 10.865], [7.68, 0.501, 12.079], [7.947, 0.593, 10.373], [2.63, 7.328, 5.54], [7.045, 5.806, 11.569], [2.926, 2.078, 11.472], [6.095, 4.151, 5.777], [5.256, 7.898, 13.76], [1.507, 3.139, 6.162], [9.418, 0.23, 5.994], [1.892, 8.071, 10.022], [2.141, 4.634, 5.924], [0.182, 6.115, 5.986], [6.121, 2.784, 10.094], [10.441, 2.784, 5.83], [6.279, 2.517, 5.967], [1.749, 6.162, 6.316], [7.219, 9.412, 6.845], [8.988, 1.961, 7.916], [3.022, 0.855, 12.424], [9.64, 3.424, 12.11], [2.459, 2.173, 5.266], [8.832, 9.543, 6.946], [6.502, 4.364, 12.248], [4.525, 8.73, 10.888], [7.428, 6.871, 12.71], [0.984, 8.658, 12.478], [9.32, 8.074, 6.55], [2.61, 7.685, 8.635], [4.846, 8.746, 6.307], [6.202, 2.205, 7.566], [6.778, 5.261, 6.767], [6.806, 8.245, 13.415], [9.443, 6.507, 6.922], [10.315, 1.553, 10.113], [6.392, 1.597, 12.254], [1.699, 2.822, 7.757], [9.465, 6.393, 8.553], [7.808, 2.2, 5.515], [6.061, 4.633, 16.495], [5.764, 6.332, 10.739], [3.26, 8.761, 6.083], [0.11, 6.445, 11.062], [5.09, 1.649, 5.25], [9.194, 1.832, 6.292], [3.164, 1.573, 9.868], [1.367, 7.459, 11.5], [9.324, 9.931, 8.445], [8.241, 5.481, 10.594], [3.969, 6.852, 8.949], [2.619, 8.9, 7.561], [6.53, 4.688, 8.267], [6.546, 6.124, 16.085], [5.799, 2.998, 11.682], [3.077, 2.262, 8.393], [6.088, 8.315, 7.213], [6.265, 6.781, 6.722], [9.727, 5.645, 9.965], [1.604, 3.022, 11.387], [3.602, 1.123, 5.736], [4.192, 3.14, 11.852], [8.343, 5.433, 6.422], [1.749, 6.509, 7.923], [8.771, 0.892, 13.12], [6.804, 4.094, 17.868], [5.746, 3.326, 8.644], [9.15, 0.892, 9.211], [5.026, 7.54, 9.977], [5.972, 8.356, 8.845], [3.092, 10.142, 5.233], [4.138, 3.494, 8.494], [3.203, 4.921, 19.115], [0.311, 7.941, 21.744], [0.36, 9.692, 23.698], [9.519, 0.955, 18.889], [1.726, 9.69, 22.224], [3.735, 6.966, 15.689], [0.693, 2.571, 14.831], [6.974, 2.683, 22.242], [3.225, 9.332, 17.869], [5.563, 0.938, 21.754], [8.265, 2.704, 18.439], [4.474, 2.383, 18.928], [9.566, 4.434, 23.334], [6.791, 2.716, 20.109], [8.418, 9.688, 23.764], [0.955, 4.366, 19.455], [0.813, 5.447, 17.673], [8.086, 4.433, 21.955], [2.072, 0.426, 17.591], [6.974, 6.184, 22.242], [3.161, 9.688, 23.758], [8.42, 6.188, 23.764], [1.725, 2.689, 22.221], [6.957, 9.666, 20.096], [5.8, 8.019, 19.477], [4.456, 9.792, 19.374], [6.823, 8.442, 17.705], [6.978, 9.685, 22.238], [1.514, 9.728, 19.971], [9.313, 9.666, 16.516], [5.604, 2.684, 23.714], [5.559, 4.433, 21.756], [1.724, 6.19, 22.224], [2.84, 7.941, 21.94], [4.447, 7.494, 18.047], [8.089, 7.935, 21.95], [9.564, 7.936, 23.334], [5.14, 4.32, 19.364], [9.347, 8.184, 18.867], [5.56, 7.929, 21.755], [8.419, 2.683, 23.767], [9.567, 0.937, 23.333], [5.605, 6.182, 23.714], [5.487, 7.972, 16.065], [0.309, 4.439, 21.742], [5.689, 0.971, 19.619], [9.549, 3.884, 19.297], [1.155, 2.82, 17.871], [0.362, 2.69, 23.699], [0.288, 3.851, 16.278], [1.292, 6.236, 20.195], [4.308, 4.438, 23.336], [5.604, 9.686, 23.705], [2.838, 5.951, 17.26], [4.599, 4.707, 17.23], [2.843, 0.938, 21.938], [8.978, 2.856, 16.592], [4.308, 7.937, 23.336], [6.225, 6.115, 19.916], [7.354, 8.484, 14.894], [0.977, 1.131, 19.149], [2.839, 4.442, 21.94], [0.36, 6.188, 23.7], [8.347, 9.844, 18.148], [0.314, 0.943, 21.742], [4.309, 0.936, 23.334], [1.842, 7.855, 17.895], [1.728, 2.631, 20.207], [8.091, 0.936, 21.947], [0.623, 7.964, 19.559], [3.162, 2.689, 23.75], [3.162, 6.191, 23.755], [4.204, 5.531, 13.892], [10.403, 0.303, 14.737], [10.363, 4.173, 9.712], [8.899, 7.08, 16.388], [9.767, 5.147, 15.078], [6.993, 0.962, 18.082], [5.947, 3.71, 15.19], [4.336, 9.651, 16.258], [5.394, 0.132, 9.826], [2.463, 6.51, 12.274], [3.355, 2.438, 16.688], [8.26, 3.252, 14.222], [2.326, 4.633, 15.7], [7.024, 9.51, 12.327], [0.854, 4.768, 13.312], [3.295, 9.112, 13.074]]}, "structure_after_r2SCAN": {"cell_angstrom": [10.5, 10.5, 29.0], "elements": "O Si Si O O Si Si O O Si O O O O O O Si Si O O O O O Si O O O O O Si O O Si Si Si O O O O O Si O Si O O Si O Si O O O O O O Si Si Si O Si O Si O O O O O Si Si Si O O O O O O O Hf O O Hf Hf O Hf O Hf O O Hf O O O Hf O O Hf O Hf O O Hf O O O O Hf O O O Hf Hf O O O Hf O Hf O Hf O O O Hf O Hf O Hf O O O Hf O O Hf O O Hf O Hf O O O Hf O O Sr Sr O Sr O O O O Sr O Sr Sr O O Sr Sr", "tags": "0111011010010010000011001111000001011000110100110100011000110100110110001221211212112121121222211112112222122112222121112112211212111221221121221111111111111111", "positions_angstrom": [[3.617, 1.126, 7.366], [0.15, 2.963, 10.745], [7.804, 0.531, 11.97], [8.005, 0.708, 10.298], [2.63, 7.328, 5.54], [7.173, 5.774, 11.41], [3.03, 2.003, 11.464], [6.095, 4.151, 5.777], [5.468, 7.779, 13.402], [1.507, 3.139, 6.162], [9.418, 0.23, 5.994], [1.854, 8.148, 9.967], [2.141, 4.634, 5.924], [0.182, 6.115, 5.986], [6.129, 2.783, 10.087], [10.441, 2.784, 5.83], [6.279, 2.517, 5.967], [1.749, 6.162, 6.316], [7.219, 9.412, 6.845], [8.988, 1.961, 7.916], [3.251, 0.715, 12.315], [9.713, 3.372, 11.93], [2.459, 2.173, 5.266], [8.832, 9.543, 6.946], [6.57, 4.406, 12.166], [4.503, 8.612, 10.924], [7.704, 6.95, 12.362], [1.029, 8.676, 12.487], [9.32, 8.074, 6.55], [2.61, 7.685, 8.635], [4.846, 8.746, 6.307], [6.202, 2.205, 7.566], [6.778, 5.261, 6.767], [6.978, 8.245, 13.098], [9.443, 6.507, 6.922], [10.455, 1.516, 9.986], [6.551, 1.647, 12.25], [1.699, 2.822, 7.757], [9.465, 6.393, 8.553], [7.808, 2.2, 5.515], [6.239, 4.573, 16.01], [5.865, 6.273, 10.604], [3.26, 8.761, 6.083], [0.124, 6.494, 11.015], [5.09, 1.649, 5.25], [9.194, 1.832, 6.292], [3.214, 1.546, 9.845], [1.394, 7.524, 11.446], [9.324, 9.931, 8.445], [8.335, 5.271, 10.469], [3.969, 6.852, 8.949], [2.619, 8.9, 7.561], [6.53, 4.688, 8.267], [6.712, 6.04, 15.509], [5.882, 3.01, 11.682], [3.077, 2.262, 8.393], [6.088, 8.315, 7.213], [6.265, 6.781, 6.722], [9.824, 5.608, 9.925], [1.705, 2.928, 11.35], [3.602, 1.123, 5.736], [4.268, 3.098, 11.866], [8.343, 5.433, 6.422], [1.749, 6.509, 7.923], [8.951, 0.812, 12.966], [7.051, 4.041, 17.33], [5.746, 3.326, 8.644], [9.203, 0.902, 9.174], [5.052, 7.498, 9.962], [5.972, 8.356, 8.845], [3.092, 10.142, 5.233], [4.138, 3.494, 8.494], [3.413, 4.86, 18.619], [0.585, 7.914, 21.211], [0.633, 9.665, 23.166], [9.741, 0.896, 18.422], [1.999, 9.663, 21.691], [3.853, 7.002, 15.225], [1.025, 2.56, 14.436], [7.248, 2.656, 21.71], [3.388, 9.317, 17.395], [5.837, 0.911, 21.221], [8.487, 2.632, 17.98], [4.732, 2.353, 18.371], [9.84, 4.407, 22.802], [7.033, 2.682, 19.578], [8.692, 9.661, 23.231], [1.229, 4.332, 18.992], [1.016, 5.412, 17.201], [8.359, 4.406, 21.423], [2.239, 0.384, 17.017], [7.248, 6.157, 21.709], [3.435, 9.661, 23.226], [8.694, 6.16, 23.231], [1.999, 2.662, 21.688], [7.192, 9.636, 19.572], [6.006, 7.994, 18.997], [4.682, 9.781, 18.847], [7.04, 8.369, 17.237], [7.251, 9.658, 21.705], [1.801, 9.688, 19.405], [9.595, 9.546, 16.092], [5.878, 2.656, 23.182], [5.832, 4.406, 21.223], [1.998, 6.163, 21.691], [3.114, 7.914, 21.407], [4.627, 7.48, 17.574], [8.362, 7.908, 21.418], [9.838, 7.909, 22.801], [5.368, 4.286, 18.862], [9.539, 8.123, 18.431], [5.834, 7.902, 21.222], [8.693, 2.656, 23.235], [9.84, 0.91, 22.8], [5.879, 6.155, 23.182], [5.688, 7.914, 15.666], [0.582, 4.412, 21.21], [5.912, 0.935, 19.096], [9.817, 3.835, 18.718], [1.448, 2.775, 17.399], [0.635, 2.662, 23.167], [0.48, 3.762, 15.904], [1.567, 6.227, 19.66], [4.581, 4.41, 22.803], [5.877, 9.659, 23.172], [3.011, 5.954, 16.805], [4.81, 4.744, 16.758], [3.116, 0.911, 21.405], [9.251, 2.655, 16.143], [4.581, 7.91, 22.803], [6.441, 6.081, 19.355], [7.518, 8.526, 14.561], [1.202, 1.091, 18.645], [3.112, 4.415, 21.407], [0.634, 6.16, 23.168], [8.576, 9.797, 17.682], [0.587, 0.916, 21.209], [4.582, 0.909, 22.802], [2.014, 7.838, 17.362], [1.989, 2.575, 19.691], [8.365, 0.909, 21.415], [0.834, 7.936, 19.063], [3.436, 2.662, 23.218], [3.436, 6.164, 23.223], [4.335, 5.44, 13.574], [10.753, 0.241, 14.413], [10.596, 4.2, 9.645], [9.105, 7.01, 16.004], [9.876, 5.044, 14.748], [7.22, 0.899, 17.558], [6.02, 3.569, 14.776], [4.476, 9.583, 15.727], [5.35, 0.071, 10.127], [2.527, 6.559, 12.11], [3.579, 2.425, 16.137], [8.391, 3.129, 13.973], [2.523, 4.652, 15.232], [7.064, 9.562, 12.053], [1.004, 4.784, 13.07], [3.382, 8.941, 13.274]]}, "run_times": ["melt and quench of 2 cells with the learned potential PET-MAD, 64 runs (160 atoms): 2,060 to 5,392 s each on 4 vCPUs (AMD EPYC, Intel Xeon).", "r²SCAN relaxation, 127 runs (160 atoms): 83 to 706 s each on 16 vCPUs (AMD EPYC, Intel Xeon).", "HSE06 single point, 4 runs (160 atoms): 406 to 810 s each on 16 vCPUs (AMD EPYC, Intel Xeon)."]}